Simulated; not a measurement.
{"formula": "C30H34Co2N4O8", "space_group": "P-1", "property": "Bader charges", "method": {"name": "r²SCAN+rVV10, with Bader's analysis of the density", "program": "our DFT code", "known_error": "In our tests on over 100 crystals, our DFT code's and VASP's mean charges of an element differed by 0.01 e in the median, and by about 0.3 e at most, in perchlorates, where our DFT code's match a calculation with all the electrons."}, "notes": ["Sites are numbered by element in the order of the structure's list, and are given only where an element's atoms differ by 0.05 e or more.", "A Bader charge is not an oxidation state: in a salt it's usually smaller, and in an alloy it also counts how the atoms share the space.", "Our own script averages the atoms' charges, and gives any maximum of the density on a bond between two like atoms of a non-metal or metalloid to those atoms.", "The remaining notes are on the crystal's structure and ground state.", "Without a U, the gap in r²SCAN+rVV10 of a compound with moments on an open d shell can be several times too narrow.", "r²SCAN+rVV10 can choose the wrong magnetic order, or give one to a crystal that really has none."], "caution": "The crystal's structure or ground state is in some doubt; see the notes after the results.", "structure": {"cell": {"a": 8.343, "b": 8.37, "c": 10.159, "alpha": 85, "beta": 79, "gamma": 82.57}, "sites": [["N", "2i", 0.2024, 0.3648, 0.1154], ["N", "2i", 0.2374, 0.6351, 0.7624], ["H", "2i", 0.0346, 0.845, 0.4899], ["H", "2i", 0.0557, 0.3175, 0.5501], ["H", "2i", 0.0575, 0.5299, 0.6999], ["H", "2i", 0.0951, 0.1724, 0.9616], ["H", "2i", 0.0864, -0.0279, 0.6766], ["H", "2i", 0.1161, 0.6913, 0.2183], ["H", "2i", 0.1479, 0.134, 0.7463], ["H", "2i", 0.1969, 0.8787, 0.0135], ["H", "2i", 0.2033, 0.8557, 0.2554], ["H", "2i", 0.2306, 0.4369, 0.1805], ["H", "2i", 0.2847, 0.0316, 0.4608], ["H", "2i", 0.2779, 0.3537, 0.9072], ["H", "2i", 0.382, -0.0136, 0.6], ["H", "2i", 0.4055, 0.7486, 0.8334], ["H", "2i", 0.3625, 0.1119, 0.2158], ["H", "2i", 0.4214, 0.4079, -0.0052], ["H", "2i", 0.4796, 0.1612, 0.7871], ["Co", "2i", 0.4301, 0.5371, 0.6257], ["C", "2i", -0.0019, 0.7925, 0.4068], ["C", "2i", 0.002, 0.228, 0.0388], ["C", "2i", 0.0455, 0.3291, 0.1268], ["C", "2i", 0.0817, 0.6069, 0.7729], ["C", "2i", 0.1297, 0.0911, 0.6521], ["C", "2i", 0.1602, 0.8009, 0.9475], ["C", "2i", 0.1487, 0.7471, 0.3016], ["C", "2i", 0.2776, 0.7297, 0.8479], ["C", "2i", 0.2945, 0.0753, 0.5571], ["C", "2i", 0.284, 0.6385, 0.3547], ["C", "2i", 0.3278, 0.326, 0], ["C", "2i", 0.3691, 0.2328, 0.5308], ["C", "2i", 0.4109, 0.1544, 0.0014], ["C", "2i", 0.4213, 0.062, 0.121], ["C", "2i", 0.4895, 0.0902, 0.8804], ["O", "2i", 0.2861, 0.6339, 0.4781], ["O", "2i", 0.3423, 0.3271, 0.6256], ["O", "2i", 0.392, 0.5598, 0.2703], ["O", "2i", 0.456, 0.2618, 0.4174]], "relaxed_in": "r²SCAN+rVV10", "starting_structure": "a measured one from the Crystallography Open Database"}, "values": {"mean_charges_e": {"N": -1.31, "H": 0.07, "Co": 1.37, "C": 0.34, "O": -1.26}, "charges_of_unlike_sites_e": {"N1": -1.29, "N2": -1.34, "H1": 0.01, "H2": -0.01, "H3": 0.08, "H4": 0.06, "H5": 0.01, "H6": 0.02, "H7": 0.0, "H8": 0.07, "H9": 0.04, "H10": 0.46, "H11": 0.02, "H12": 0.05, "H13": 0.08, "H14": 0.09, "H15": 0.06, "H16": 0.05, "H17": 0.07, "C1": 0.04, "C2": -0.04, "C3": 0.5, "C4": 0.56, "C5": 0.04, "C6": -0.03, "C7": -0.01, "C8": 0.51, "C9": 0.0, "C10": 1.67, "C11": 0.4, "C12": 1.67, "C13": -0.04, "C14": -0.06, "C15": -0.05}, "mean_basin_volumes_Å3": {"N": 13.2, "H": 6.3, "Co": 9.5, "C": 9.0, "O": 15.3}}, "ground_state": {"method": "r²SCAN+rVV10", "program": "our DFT code", "energy_above_hull_meV_per_atom": 143, "magnetic_order": "ferromagnetic", "kind_of_order_is_decided_in_this_method": false}, "notes_on_the_results": {"notes": ["The remaining notes are on the crystal's structure and ground state.", "The magnetic order is undecided, since the lowest states are too close to rank with confidence."]}, "run_times": {"this_property": ["Our DFT code, r²SCAN+rVV10 single point with Bader charges (78 atoms, 72 k-points, spin-polarised): 3.8 min on 16 vCPUs (AMD EPYC)."]}}